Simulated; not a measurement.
{"formula": "HgC3NH4Br2", "space_group": "P-1", "property": "spin–orbit splittings at the band edges", "method": {"name": "r²SCAN with spin–orbit coupling", "program": "dft", "known_error": "In our tests on 11 semiconductors with no atom heavier than tellurium, r²SCAN's split-off energies were typically 5% under the measured ones (in Carrier and Wei, arXiv:cond-mat/0403409), while its gaps are usually too narrow, and its spin splittings have had only one test against measurement (Sakano et al., arXiv:1205.3005)."}, "notes": ["The bands, and so the gap, were made self-consistent with spin–orbit coupling, with no atom moved.", "The crystal has an inversion, which with time reversal keeps every level twofold, so no band's spins are split.", "Coordinates of k are in the reciprocal axes of the conventional cell.", "The remaining notes are on the crystal's structure and ground state.", "In a crystal of molecules, the gap in r²SCAN+rVV10 was typically 35 to 45% narrower than by G₀W₀ in our tests."], "structure": {"cell": {"a": 3.994, "b": 9.102, "c": 9.889, "alpha": 100.59, "beta": 98.22, "gamma": 108.29}, "sites": [["N", "2i", -0.0519, 0.1078, 0.1049], ["H", "2i", 0.0228, 0.8977, 0.3159], ["H", "2i", 0.0634, 0.2667, 0.979], ["H", "2i", 0.4202, 0.2024, 0.7817], ["H", "2i", 0.2831, -0.002, 0.6914], ["Hg", "2i", 0.1205, 0.3577, 0.3082], ["C", "2i", 0.09, 0.0396, 0.8803], ["C", "2i", 0.0348, 0.1464, 0.9878], ["C", "2i", 0.1991, 0.0875, 0.7523], ["Br", "2i", 0.2244, 0.5124, 0.8313], ["Br", "2i", 0.4802, 0.727, 0.5251]], "relaxed_in": "r²SCAN+rVV10", "starting_structure": "a measured one from the Crystallography Open Database"}, "values": {"r²SCAN_gap_without_the_coupling_eV": 2.87, "r²SCAN_gap_with_the_coupling_eV": 2.83, "valence_top_at": "zone-boundary point k = (0, 0.5, −0.5)", "conduction_bottom_at": "zone-boundary point k = (0.5, 0, 0)", "valence_spin_splitting_meV": 0, "valence_spin_splitting_coefficient_α_eV_Å": 0, "conduction_spin_splitting_meV": 0, "conduction_spin_splitting_coefficient_α_eV_Å": 0}, "ground_state": {"method": "r²SCAN+rVV10", "program": "dft", "energy_above_hull_meV_per_atom": 213, "magnetic_order": "none"}, "notes_on_the_results": {"notes": ["Without the coupling, neither edge is a threefold level that lies clear of the other bands, so no split-off energy is given."]}, "run_times": {"this_property": ["r²SCAN single point (22 atoms, 30 k-points): 10 s on 4 vCPUs (AMD EPYC).", "r²SCAN single point (22 atoms, 144 k-points): 10 s on 16 vCPUs (AMD EPYC).", "r²SCAN single point with band energies, 2 runs (22 atoms, 30 k-points): 8 s (bands at 29 k-points) and 10 s (bands at 118 k-points) on 16 vCPUs (AMD EPYC).", "r²SCAN+SOC single point with band energies (22 atoms, 30 k-points, with a search for the band edges over many further k-points): 15 s on 16 vCPUs (AMD EPYC).", "Together these used 12 vCPU-minutes."]}}